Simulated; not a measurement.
{"molecule": "AlCl(NEtMe)", "what": "The cross section and rate for the ionisation of chloro(ethylmethylamido)aluminium by electrons, with its polarisability, in the gas", "formula": "C3H8AlClN", "ligands": {"NEtMe": "ethylmethylamido"}, "about": "Each species is calculated as one molecule in vacuum, in its lowest form found. Molecules are chosen to fill series, and some have never been made.", "series": ["The ions of MCl(NEtMe), in the gas", "The ions of Al(NEtMe)X, in the gas", "The ions of AlClX, in the gas", "The ions of AlCl₂₋ₙ(NEtMe)ₙ, in the gas"], "method": {"structure": "The lowest form found of the neutral, a doublet, from starts that the learned potential OrbMol-v2 proposed. It was relaxed in ωB97X-D3(BJ), in PySCF.", "cross_section": "The binary-encounter-Bethe (BEB) model of Kim and Rudd (Phys. Rev. A 50, 3954), a formula with no fitted constant, on the binding and kinetic energies of Hartree–Fock orbitals from PySCF 2.15.1. Those are in def2-TZVP. The level with the largest share (96%) of the orbital that ωB97X-D3(BJ)'s ion lacks is moved to ωB97M-V's vertical ionisation energy, as is any that lies above that, and the others keep Hartree–Fock's energies, which are often too deep. The rates depend strongly on those levels, so they're rougher than the peak. It's the total over all the ions that a collision gives, but leaves out excitation followed by autoionisation. Orbitals of like energies are listed together. Atoms beyond Ne have that basis uncontracted, and SBKJC core potentials, after Huo and Kim (Chem. Phys. Lett. 319, 576). Ionisation from those cores is left out.", "on_G₀W₀'s_levels": "The same sum, on ωB97X-D3(BJ)'s orbitals in that basis, with their binding energies from PySCF's G₀W₀ (density-fitted, by analytic continuation), and with no level moved. Each estimates a band of the photoelectron spectrum, without spin–orbit coupling, though beyond about 20 eV a real band often breaks up into satellites. Levels that DFT puts deeper than 40 eV only keep DFT's energies, and are marked so. A level's make-up is Löwdin's, in the free atoms' orbitals. Each spin has levels of its own, which only roughly stand for the ion's multiplets.", "dipole_and_polarisability": "ωB97M-V without its VV10 term, in PySCF, with all electrons in x2c-TZVPPall and diffuse functions. The polarisability is the electronic part alone, from the dipole in small static fields."}, "checks_against_measurements": ["On 13 measured peak cross sections of main-group molecules (etchants, CO2 and halides of Si, Ga, Ge and Sn), BEB on Hartree–Fock's levels is off by a mean of 1.54 Å² (20.6%), and it misses the limits that were set beforehand (20% in values, 50% in their differences, and 85% of those with the right sign). Its mean signed error is -9.8%, and its largest is 3.71 Å². Its differences between related molecules are 38% off, and 10 of the 11 that are clearly not zero have the right sign. On those 13, BEB on G₀W₀'s levels is off by 22.7%, and misses the limits too. On 7 more (alcohols, oxides of nitrogen and C2H2), which are too few to judge, the two are off by 12.5% and 20.6%, or 16.1% and 19.5% with a rough value for SiMe4.", "The rates, and the cross sections away from the peak, aren't checked.", "On 240 measured photoelectron bands up to 20 eV, of 50 small closed-shell molecules with no metal (matched in order), G₀W₀ is off by a mean of 0.24 eV (1.6%) and at most 1.0 eV, which passes the limit of 3% that was set beforehand. On 58 measured first bands of closed shells, many with heavy atoms, G₀W₀ is off by a mean of 0.15 eV (1.3%) and at most 0.5 eV, which passes the limit of 3% that was set beforehand. Radicals' aren't checked.", "On 16 measured polarisabilities (of hydrides, halides, three metallocenes and OsO4), ωB97M-V is off by a mean of 0.31 Å³ (3.6%), which passes the limit of 6% that was set beforehand, as do its trends. It had no case like this one, so this counts as unchecked."], "vertical_ionisation_energy_eV": {"ωB97M-V": 7.73, "PBE0-D3(BJ)": 7.91, "r²SCAN-D4": 7.91, "B2GP-PLYP-D3(BJ)": 7.81, "CCSD(T)": 7.83}, "Hartree–Fock_orbitals_[binding_eV,kinetic_eV,electrons]": [[8.7, 15.5, 1, "moved to the ionisation energy"], [9.7, 37.9, 2], [12.4, 22.3, 4], [12.9, 34.1, 1], [13.2, 33.5, 1], [13.6, 28.8, 2], [13.6, 37.4, 2], [14.2, 22.8, 1], [14.6, 30.0, 2], [14.8, 21.4, 1], [15.6, 26.4, 2], [17.0, 30.5, 4], [17.5, 24.6, 2], [22.2, 35.4, 2], [24.2, 38.1, 2], [27.6, 36.8, 2], [28.9, 14.3, 2], [32.4, 45.5, 2], [306.0, 436.0, 6], [422.8, 601.9, 2]], "BEB_cross_section_Å²": {"8 eV": 0.0495, "10 eV": 0.466, "12 eV": 1.06, "15 eV": 2.65, "20 eV": 6.31, "30 eV": 11.5, "50 eV": 15.6, "70 eV": 16.3, "100 eV": 15.7, "200 eV": 12.2, "500 eV": 7.03, "1000 eV": 4.23}, "its_peak": {"eV": 70, "Å²": 16.3}, "BEB_rate_coefficient_for_Maxwellian_electrons_m³_per_s": {"kT = 2 eV": {"value": 6.4e-16, "with_the_methods'_highest_and_lowest_ionisation_energies": [5.9e-16, 6.4e-16]}, "kT = 3 eV": {"value": 4.2e-15, "with_the_methods'_highest_and_lowest_ionisation_energies": [4e-15, 4.2e-15]}, "kT = 5 eV": {"value": 2.4e-14, "with_the_methods'_highest_and_lowest_ionisation_energies": [2.3e-14, 2.4e-14]}, "kT = 10 eV": {"value": 1.2e-13, "with_the_methods'_highest_and_lowest_ionisation_energies": [1.2e-13, 1.2e-13]}}, "on_G₀W₀'s_levels": {"G₀W₀_levels_[binding_eV,kinetic_eV,electrons,make-up]": [[8.2, 16.8, 1, "41% Al 3s, 33% Al 3p"], [8.9, 38.5, 2, "68% N 2p"], [11.7, 22.7, 3, "91% Cl 3p"], [11.8, 21.8, 1, "92% Cl 3p"], [12.1, 34.8, 1, "31% N 2p, 22% C 2p"], [12.3, 34.3, 1, "28% N 2p, 24% C 2p"], [12.8, 37.8, 2, "64% C 2p"], [13.0, 29.5, 2, "52% C 2p, 45% H 1s"], [13.6, 25.5, 1, "38% Cl 3p, 31% C 2p"], [13.7, 27.9, 1, "35% C 2p, 24% H 1s"], [13.8, 31.1, 1, "51% C 2p, 35% H 1s"], [13.9, 21.3, 1, "54% Cl 3p"], [14.7, 26.9, 2, "58% C 2p, 33% H 1s"], [15.8, 31.1, 4, "48% C 2p, 24% N 2p"], [16.2, 24.9, 2, "58% C 2p, 25% H 1s"], [19.9, 36.1, 2, "28% H 1s, 24% C 2p"], [21.6, 39.3, 2, "40% C 2s, 33% H 1s"], [24.2, 37.7, 2, "52% C 2s, 26% H 1s"], [24.5, 14.5, 2, "84% Cl 3s"], [27.6, 46.1, 2, "42% N 2s, 28% C 2s"], [280.1, 435.5, 6, "99% C 1s", "DFT's"], [391.8, 601.4, 2, "100% N 1s", "DFT's"]], "BEB_cross_section_Å²": {"10 eV": 0.46, "12 eV": 1.12, "15 eV": 3.22, "20 eV": 7.41, "30 eV": 13.1, "50 eV": 17.4, "70 eV": 18.1, "100 eV": 17.3, "200 eV": 13.3, "500 eV": 7.64, "1000 eV": 4.59}, "its_peak": {"eV": 68, "Å²": 18.1}, "BEB_rate_coefficient_for_Maxwellian_electrons_m³_per_s": {"kT = 2 eV": 6.8e-16, "kT = 3 eV": 4.7e-15, "kT = 5 eV": 2.8e-14, "kT = 10 eV": 1.3e-13}, "agreement": "Its first level, at 8.21 eV, is 6% above ωB97M-V's vertical ionisation energy. Its peak is 11% above that on Hartree–Fock's levels, and its rate at kT = 3 eV is 13% above theirs."}, "in_ωB97M-V": {"dipole_moment_D": 2.73, "mean_polarisability_Å³": 14.1}, "atoms_in_ωB97X-D3(BJ)_Å": "Al 0.000 0.000 0.000; Cl 1.930 -0.085 -0.880; C -2.545 -0.053 1.764; C -1.301 -0.476 2.530; N -0.090 -0.459 1.720; C 1.080 -0.870 2.486; H -2.738 -0.723 0.909; H -3.431 -0.082 2.416; H -2.448 0.976 1.377; H -1.167 0.190 3.406; H -1.454 -1.494 2.942; H 1.983 -0.852 1.860; H 1.249 -0.199 3.349; H 0.959 -1.897 2.881", "run_times": ["ωB97X-D3(BJ) relaxations of a neutral species, with its vibrations, and its single points in four functionals and with spin–orbit coupling, and its ions at that structure, its Hartree–Fock orbitals and its dipole in small fields, in PySCF (14 atoms): 549 s on 8 vCPUs (Intel Xeon).", "ωB97X-D3(BJ) single points of a neutral and its cation, with the neutral's Hartree–Fock orbitals and G0W0 levels, in PySCF (14 atoms): 183 s on 4 vCPUs (Intel Xeon)."]}